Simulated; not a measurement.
{"formula": "Sr3Mn2TaO9", "space_group": "P-3m1", "property": "dielectric response", "method": {"name": "r²SCAN+U (U = 1.7 eV on Mn) finite displacements for the vibrations and the Born charges, by forces and Berry phases, and HSE06 perturbation theory for the electronic permittivity, at 0 K, in its magnetic order and averaged over that order's domains", "program": "dft", "known_error": "In our tests of this method on magnetic insulators in which HSE06 gave a value, most of them with a U, the electronic permittivity was typically 5% from the measured one (12 crystals, whose mean errors reached 10%), and the static one typically 7% (15, many measured at room temperature, whose mean errors reached 21%)."}, "notes": ["Perturbation theory here doesn't take r²SCAN with spin, so the electronic permittivity is HSE06's, on the same structure.", "The indices and the reflectance, at normal incidence, hold well below the gap and above the vibrations, and the polarisability is by Clausius and Mossotti's relation. A single permittivity is a mean over directions, and the single index and the reflectance follow from the mean electronic permittivity. The principal indices are listed lowest first, and the birefringence is their spread.", "Tensors have x along a and y in the plane of a and b, and a Born tensor is that of the atom at its site's listed position, with a row for each direction of the field. An element's sites are numbered in the structure's order.", "The listed frequencies are harmonic, at Γ and transverse, with each degenerate set given once. Stability away from Γ wasn't calculated.", "The values leave out spin–orbit coupling.", "The remaining notes are on the crystal's structure and ground state.", "In our tests on oxides, the gap in r²SCAN with a U missed measured ones by 0.5 eV on average, and was about as often too wide as too narrow.", "r²SCAN+U can choose the wrong magnetic order, or give one to a crystal that really has none."], "caution": "Some of these results are doubtful; see the notes after them.", "structure": {"cell": {"a": 5.527, "c": 6.793}, "sites": [["Sr", "1a", 0, 0, 0], ["Sr", "2d", "1/3", "2/3", 0.3197], ["Mn", "2d", "1/3", "2/3", 0.8409], ["Ta", "1b", 0, 0, 0.5], ["O", "3e", 0.5, 0, 0], ["O", "6i", 0.1676, 0.8324, 0.6683]], "relaxed_in": "r²SCAN+U (U = 1.7 eV on Mn)", "starting_structure": "a calculated one from the Alexandria database"}, "values": {"static_permittivity": 30.2, "electronic_permittivity": 7.44, "ionic_permittivity": 22.8, "refractive_index": 2.73, "principal_refractive_indices": [2.678, 2.753, 2.753], "birefringence": 0.075, "reflectance_below_the_gap": 0.215, "electronic_polarisability_Å3_per_formula_unit": 29.3, "static_permittivity_tensor": [[29.1, 0, 0], [0, 29.1, 0], [0, 0, 32.4]], "electronic_permittivity_tensor": [[7.58, 0, 0], [0, 7.58, 0], [0, 0, 7.17]], "born_charges_e": [{"site": "Sr1", "mean": 2.46, "tensor": [[2.55, 0, 0], [0, 2.55, 0], [0, 0, 2.29]]}, {"site": "Sr2", "mean": 2.58, "tensor": [[2.55, 0, 0], [0, 2.55, 0], [0, 0, 2.65]]}, {"site": "Mn", "mean": 4.1, "tensor": [[4.32, 0, 0], [0, 4.32, 0], [0, 0, 3.65]]}, {"site": "Ta", "mean": 8.71, "tensor": [[8.08, 0, 0], [0, 8.08, 0], [0, 0, 9.98]]}, {"site": "O1", "mean": -1.51, "tensor": [[-1.57, 0, 0], [0, -2.28, -0.49], [0, 1.22, -0.69]]}, {"site": "O2", "mean": -3.33, "tensor": [[-3.77, 1.16, -1.77], [1.16, -2.43, 1.02], [-2.33, 1.34, -3.8]]}], "infrared_active_frequencies_cm-1": [115, 119, 133, 145, 152, 254, 257, 274, 317, 334, 387, 416, 440, 486, 581, 591], "permittivity_that_each_adds": [0.97, 0.05, 2.54, 2.85, 1.72, 1.08, 4.18, 0.29, 2.74, 3.01, 0.0, 0.44, 0.17, 0.0, 1.65, 1.07], "other_optical_frequencies_cm-1": [118, 122, 128, 139, 140, 270, 342, 358, 418, 454, 625, 865], "highest_polar_longitudinal_frequency_cm-1": 788}, "ground_state": {"method": "r²SCAN+U", "program": "dft", "energy_above_hull_meV_per_atom": 0, "magnetic_order": "antiferromagnetic"}, "notes_on_the_results": {"notes": ["Of the 22.8 that the ions add to the mean permittivity, 4.18 comes from the vibration at 257 cm⁻¹ (kinetic energy 50% O and 45% Ta), 3.01 from that at 334 cm⁻¹ (57% Mn and 41% O) and 2.85 from that at 145 cm⁻¹ (66% Sr and 20% O). The lowest vibration that adds 0.1 or more is at 115 cm⁻¹ (71% Sr, 17% Ta and 12% O), and adds 0.97. The polar vibrations' mean frequency, weighted by what each adds and taken over inverse squares, is 198 cm⁻¹.", "The lowest optical vibration's kinetic energy is 71% Sr, 17% Ta and 12% O, and the highest one's 98% O.", "Where the gap without exact exchange is narrow or closed, as it is here, HSE06's electronic permittivity can be far off.", "Whether it has a gap depends on its magnetic state, since it is a metal in at least one other that was tried.", "The structure's symmetry forbids piezoelectricity.", "For comparison, the crystal was relaxed again and calculated wholly in PBEsol, with a U of 3.9 eV on Mn. Its volume there is 0.8% smaller. Its gap on the k-mesh is then 0.82 eV. That gives a mean electronic permittivity of 9.17 and a static one of 33.8, with the lowest vibration at 99 cm⁻¹. That relaxation, and any run in PBEsol with phonons or Berry phases, count in this record's times, but not in its values.", "The remaining notes are on the crystal's structure and ground state.", "In its magnetic order, a distortion strains the crystal by up to 2.6% and shifts atoms by up to 0.06 Å, which is averaged out in the structure that is given."]}, "run_times": {"this_property": ["r²SCAN+U finite-difference Γ-point phonons with their ground state (30 atoms, 72 k-points, spin-polarised): 8.6 min on 16 vCPUs (AMD EPYC).", "r²SCAN+U single point with Berry-phase polarisation, 28 runs (30 atoms, 168 k-points, spin-polarised): 24 s to 2.0 min each on 16 vCPUs (AMD EPYC), summing to 42 min.", "HSE06 single point (30 atoms, 24 k-points, spin-polarised): 53 s on 16 vCPUs (AMD EPYC).", "HSE06 DFPT permittivity and Born charges with their ground state (30 atoms, 24 k-points, further k-points of its own for the field's response, spin-polarised): 20 min on 32 vCPUs (AMD EPYC).", "PBEsol+U single point (30 atoms, 32 k-points, spin-polarised): 21 s on 4 vCPUs (AMD EPYC).", "PBEsol+U single point, 2 runs (30 atoms, spin-polarised): 18 s (120 k-points) and 20 s (128 k-points) on 16 vCPUs (AMD EPYC).", "PBEsol+U relaxation (30 atoms, 60 k-points, spin-polarised, 8 steps): 37 s on 16 vCPUs (AMD EPYC).", "PBEsol+U single point with band energies, 3 runs (30 atoms, 120 k-points, spin-polarised): from 24 s (bands at 10 k-points) to 55 s (bands at 135 k-points) on 16 vCPUs (AMD EPYC), summing to 2.0 min.", "PBEsol+U DFPT Γ-point phonons, permittivity and Born charges with their ground state (30 atoms, 72 k-points, 480-point k-mesh for the density and further k-points of its own for the field's response, spin-polarised): 8.6 min on 32 vCPUs (Intel Xeon).", "Together these used 30 vCPU-hours."]}}